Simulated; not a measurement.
{"formula": "CoRh5Ga6", "space_group": "Immm", "property": "magnetic moments under pressure", "method": {"name": "r²SCAN, from cells of slightly less and more volume with the shape and atoms relaxed, at 0 K", "program": "dft", "known_error": "In our tests of r²SCAN on three strongly magnetic metals, the net moment's fall with pressure was within 12% of the measured one in two of them, but three times too small in YFe₂, and in 29 crystals whose d ln m/d ln V was 1 or more, another meta-GGA found no magnetic order in half, and typically differed by a factor of two in the rest."}, "notes": ["The remaining notes are on the crystal's structure and ground state.", "r²SCAN puts the magnetic metals Cr, Fe and Co too low in energy beside many of their compounds, so one that has been made can seem unstable, most of all where that element is among its competing phases.", "r²SCAN can give a metal moments that are too large, or that the real one lacks, and can choose the wrong order."], "structure": {"cell": {"a": 4.219, "b": 5.973, "c": 12.677}, "sites": [["Co", "2a", 0, 0, 0], ["Rh", "2d", 0.5, 0, 0.5], ["Rh", "4i", 0, 0, 0.3344], ["Rh", "4j", 0.5, 0, 0.1683], ["Ga", "4h", 0, 0.2581, 0.5], ["Ga", "8l", 0, 0.2461, 0.1638]], "relaxed_in": "r²SCAN", "starting_structure": "a calculated one from the Alexandria database"}, "values": {"log_moment_slope_with_log_volume": 2.08, "hydrostatic_bulk_modulus_GPa": 200}, "ground_state": {"method": "r²SCAN", "program": "dft", "energy_above_hull_meV_per_atom": 7, "magnetic_order": "antiferromagnetic"}, "notes_on_the_results": {"notes": ["With 2% less and more volume (steps of 0.02 in ln V), and the shape and atoms relaxed, in the same magnetic order, the pressure changes by +4.20 and −3.78 GPa, which is a bulk modulus of 200 GPa. Each 1% of volume changes a by 0.34%, b by 0.31% and c by 0.35%.", "The integral of the spin density's size, which is 0.16 μB per atom, changes by −4.23% when squeezed and by +4.07% when stretched, so d ln m/d ln V is 2.08."]}, "run_times": {"this_property": ["r²SCAN relaxation in a fixed cell, 9 runs (24 atoms, 288 k-points, spin-polarised): from 69 s (3 steps) to 3.4 min (2 steps) on 16 vCPUs, summing to 20 min."]}}